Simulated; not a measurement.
{"subject": "A step of wet etching: the Si–Si bond of SiH₂–SiH₂ in the ring SiH₂(SiH₂)₄, attacked in water by OH⁻, with 3 further water molecules", "context": "The cluster is a free molecule that stands for one site of amorphous silicon, with no lattice to hold it. The etchant is met in TMAH, KOH and ammonia baths. Clusters and etchants are crossed systematically, so this needn't be a workable etch, and one step's rate isn't a film's etch rate.", "cluster_smiles": "[SiH2]1[SiH2][SiH2:1][SiH2:2][SiH2]1", "etchant_smiles": "[OH-:3]", "numbered_atoms": "1 is the centre, 2 leaves it, and 3 or an atom like it attacks. Protons on N, O, S and halogens are free to move, so the names are of the starting forms.", "total_charge": -1, "method": {"search": "A learned potential (OrbMol-v2), with a correction for the solvent that we fitted to DFT, searched at random for the complexes, intermediates and saddles, with protons passing directly or by way of the other molecules. It kept only paths on which the named etchant breaks the named bond, though a water may bind the centre too, and which leave the cluster's other bonds whole. So an attack by another of the molecules, on another bond or on a capping group may be faster. Most of that search ran on a quicker network that we taught to copy the potential, which then refined the lowest. All structures are closed shells, so no path by way of radicals, or of the solid's own electrons and holes, was searched.", "structures_and_vibrations": "B3LYP-D4 in PySCF, in a C-PCM continuum of water with SMD's radii (but at least 2 Å for metals), then converged the lowest candidates, followed each saddle downhill to both its ends by relaxations in short steps, and gave the vibrations, by differences of its forces. Its basis is def2-SVP on H to F, and def2-TZVP on heavier atoms without the main groups' f functions, with diffuse functions on N, chalcogens and halogens. Every structure, vibration and energy here is from DFT or beyond. ", "energies": "Final energies are single points by PySCF, in the def2-TZVPD basis with density fitting, in SMD's continuum of water at 25 °C, with SMD18's radii for Br and I and at least 2 Å for each metal. Elements past Kr have def2's scalar-relativistic core potentials, and there is no other relativity, no spin–orbit coupling and no counterpoise correction. The second continuum is C-PCM, with 1.2 times the van der Waals radii (1.32 Å for H, and at least 2.4 Å for metals) and no surface tensions. The values in a vacuum are on the same structures. There most ions with two or more negative charges don't bind their last electrons, which only the basis holds in. CCSD(T) is a composite estimate of its basis limit in a vacuum, with ωB97M-V's solvation energy added: Hartree–Fock in quadruple zeta, MP2's correlation extrapolated from triple and quadruple zeta (both by PySCF), and Psi4's DLPNO-CCSD(T) less its local MP2 in triple zeta, with its normal cut-offs, but for a tight one on pairs and looser ones on triples. The bases are jun-cc-pV(n+d)Z for H, B to F and Al to Cl, cc-pwCVnZ for the d block, and aug-cc-pwCVnZ less its highest diffuse shell for the heavier p block, with core potentials from Cu on. The d block's outer cores and the heavier p block's d shells are correlated, and other cores are frozen. On 14 small reactions of ours, the local approximation was 0.014 eV (0.6% of their mean size) from canonical CCSD(T) on average, and at most 0.04 eV (3%), and bound every complex a little too weakly.", "charges_and_bond_orders": "Charges, Wiberg's bond orders (both in intrinsic atomic orbitals) and frontier levels are ωB97M-V's in SMD. Atoms are numbered by their lines in that point's own structure, and angles are in degrees.", "free_energies": "A free energy adds to each method's energy the zero-point and thermal terms of a rigid rotor and harmonic oscillator, with Grimme's free-rotor entropy for soft modes, at 1 mol/L. Each state is the lowest arrangement that was found for it, with no symmetry number or entropy of conformers, so values are for one bond. Changes of conformer and of hydrogen bonds, the moves of protons away from an intermediate's centre or within the reactants' and products' complexes, and a metal's uptake of water are all taken to be fast.", "barriers_and_rates": "The barrier is the largest rise in free energy along the path, from the separate reactants, their complex, or any intermediate that is reached before that rise's top. B3LYP-D4, with estimated thermal terms, judges which minima off the path are so reached. But where such a minimum seemed deep enough to raise the barrier, and its way in lay within about 30 kJ/mol of that top, ωB97M-V at 25 °C settles it for all methods. Every method's barrier is along the path that is lowest by ωB97M-V, which needn't be its own lowest. Rates are Eyring's, with no tunnelling or recrossing. The continuum is that of pure water at 25 °C at every temperature, which is a rough stand-in for a hot or concentrated bath, and its own entropy is counted in the energy. Bringing molecules together costs a gas's entropy here, so a barrier from the separate reactants probably grows too fast with temperature, by roughly 15 kJ/mol in 100 K, and these rates give no reliable activation energy."}, "known_errors": "These calculations missed their check against measurements, in every method. On 31 measured rates of molecules in water, ωB97M-V's barriers are 13 kJ/mol (17%) off on average, which is over a hundredfold in rate. It orders 49 of 53 clearly different pairs of molecules' rates rightly, but its differences are about as far off as the measured ones are large. Against 19 etch rates of Si, Ge and their compounds, each taken as one site's barrier, it's 27 kJ/mol (30%) off, and orders only 16 of 21 clear pairs rightly, so it doesn't predict selectivities. Its 22 activation energies are 30 kJ/mol (51%) too low on average. No molecule tested an oxidation, fluoride's attack on Si, or any bond of Si or Ge but Si–O, and nothing tested HfO₂, ZrO₂, a low-k film or any III–V compound but AlN. For Si–Si and Si–H bonds, ωB97M-V's barriers are 4 kJ/mol (5%) off on average against five etch rates of silicon, in baths with no oxidant. Water's own path also runs in such a bath, so a barrier above water's doesn't mean that this etchant slows the step. In our own tests, three new searches in place of the one, with an earlier and less thorough way of following them up, moved 102 barriers by 4 kJ/mol (6%) on average, 13 of them by over 10, and by at most 26. Converging and vibrating the structures again in a triple-zeta basis on every atom moved 21 smaller cases' barriers by 1.2 kJ/mol (1.4%) on average, and by at most 4. The forces leave out the grid's response. Adding it, on a finer grid, moved 34 structures' free energies by 0.3 kJ/mol on average (0.4% of a typical barrier), and by at most 3.", "separate_reactants": {"about": "The zero of every level is the cluster alone at 1 mol/L, and the etchant together with its waters at 1 mol/L, each in the continuum.", "cluster": {"centre": "Si3", "centre's_charge": 0.21, "centre's_neighbours": [{"atoms": "Si3–Si4", "group": "SiH₂(Si), which leaves", "length_ang": 2.362, "bond_order": 1.0, "charge": 0.22}, {"atoms": "Si3–Si2", "group": "SiH₂(Si)", "length_ang": 2.353, "bond_order": 1.0, "charge": 0.22, "angle_from_the_leaving_atom": 105}, {"atoms": "Si3–H10", "group": "H", "length_ang": 1.488, "bond_order": 0.96, "charge": -0.1, "angle_from_the_leaving_atom": 113}, {"atoms": "Si3–H11", "group": "H", "length_ang": 1.489, "bond_order": 0.96, "charge": -0.11, "angle_from_the_leaving_atom": 109}], "highest_filled_eV": -9.359, "lowest_empty_eV": 0.738}, "etchant_with_its_waters": {"molecules": "OH⁻ + 3 H₂O", "highest_filled_eV": -9.85}}, "mechanism": "associative: the centre takes a new group, and the bond breaks afterwards", "lowest_path_found": [{"point": "the reactants' complex", "molecules": "Si₅H₁₀ + OH⁻ + 3 H₂O", "free_energy_at_25_C_kJ_per_mol": {"ωB97M-V": 29.4, "PBE0-D3(BJ)": 36.3, "r²SCAN-D4": 29.6, "LC-ωPBE-D3(BJ)": 35.2, "CCSD(T)": 36.6, "ωB97M-V in C-PCM": 25.6}, "energy_without_thermal_terms_by_ωB97M-V_kJ_per_mol": -38.2, "centre": "Si3", "centre's_charge": 0.22, "centre's_neighbours": [{"atoms": "Si3–Si4", "group": "SiH₂(Si), which leaves", "length_ang": 2.348, "bond_order": 1.0, "charge": 0.23}, {"atoms": "Si3–Si2", "group": "SiH₂(Si)", "length_ang": 2.347, "bond_order": 1.0, "charge": 0.23, "angle_from_the_leaving_atom": 108}, {"atoms": "Si3–H14", "group": "H", "length_ang": 1.49, "bond_order": 0.96, "charge": -0.12, "angle_from_the_leaving_atom": 112}, {"atoms": "Si3–H15", "group": "H", "length_ang": 1.494, "bond_order": 0.95, "charge": -0.13, "angle_from_the_leaving_atom": 110}]}, {"point": "saddle 1", "what": "Between the two ends of its descents, Si3–O6 forms.", "unstable_mode_per_cm": "86i", "that_mode_mostly_changes": ["Si3–O6"], "free_energy_at_25_C_kJ_per_mol": {"ωB97M-V": 42.8, "PBE0-D3(BJ)": 50.2, "r²SCAN-D4": 44.8, "LC-ωPBE-D3(BJ)": 51.6, "CCSD(T)": 51.0, "ωB97M-V in C-PCM": 35.8}, "energy_without_thermal_terms_by_ωB97M-V_kJ_per_mol": -31.2, "centre": "Si3", "centre's_charge": 0.34, "centre's_neighbours": [{"atoms": "Si3–Si4", "group": "SiH₂(Si), which leaves", "length_ang": 2.349, "bond_order": 0.97, "charge": 0.2}, {"atoms": "Si3–Si2", "group": "SiH₂(Si)", "length_ang": 2.347, "bond_order": 0.98, "charge": 0.2, "angle_from_the_leaving_atom": 111}, {"atoms": "Si3–O6", "group": "OH", "length_ang": 2.165, "bond_order": 0.22, "charge": -0.9, "hydrogen_bonds_accepted": 2, "angle_from_the_leaving_atom": 82}, {"atoms": "Si3–H14", "group": "H", "length_ang": 1.49, "bond_order": 0.93, "charge": -0.14, "angle_from_the_leaving_atom": 123}, {"atoms": "Si3–H15", "group": "H", "length_ang": 1.548, "bond_order": 0.81, "charge": -0.25, "angle_from_the_leaving_atom": 97}]}, {"point": "intermediate 1", "what": "an adduct", "molecules": "Si₅H₁₁O⁻ + 3 H₂O", "free_energy_at_25_C_kJ_per_mol": {"ωB97M-V": 24.8, "PBE0-D3(BJ)": 29.6, "r²SCAN-D4": 27.4, "LC-ωPBE-D3(BJ)": 33.8, "CCSD(T)": 31.6, "ωB97M-V in C-PCM": 19.9}, "energy_without_thermal_terms_by_ωB97M-V_kJ_per_mol": -47.4, "centre": "Si3", "centre's_charge": 0.44, "centre's_neighbours": [{"atoms": "Si3–Si4", "group": "SiH₂(Si), which leaves", "length_ang": 2.352, "bond_order": 0.95, "charge": 0.17}, {"atoms": "Si3–Si2", "group": "SiH₂(Si)", "length_ang": 2.348, "bond_order": 0.95, "charge": 0.17, "angle_from_the_leaving_atom": 111}, {"atoms": "Si3–O8", "group": "OH", "length_ang": 1.877, "bond_order": 0.37, "charge": -0.89, "hydrogen_bonds_accepted": 2, "angle_from_the_leaving_atom": 96}, {"atoms": "Si3–H14", "group": "H", "length_ang": 1.605, "bond_order": 0.7, "charge": -0.3, "angle_from_the_leaving_atom": 84}, {"atoms": "Si3–H15", "group": "H", "length_ang": 1.499, "bond_order": 0.89, "charge": -0.17, "angle_from_the_leaving_atom": 123}]}, {"point": "saddle 2", "what": "Between the two ends of its descents, Si3–Si4 breaks.", "unstable_mode_per_cm": "104i", "that_mode_mostly_changes": ["Si3–Si4", "Si2–Si3"], "free_energy_at_25_C_kJ_per_mol": {"ωB97M-V": 53.2, "PBE0-D3(BJ)": 54.9, "r²SCAN-D4": 54.2, "LC-ωPBE-D3(BJ)": 68.8, "CCSD(T)": 57.8, "ωB97M-V in C-PCM": 49.7}, "energy_without_thermal_terms_by_ωB97M-V_kJ_per_mol": -12.8, "centre": "Si3", "centre's_charge": 0.6, "centre's_neighbours": [{"atoms": "Si3–Si4", "group": "SiH₂(Si), which leaves", "length_ang": 2.494, "bond_order": 0.74, "charge": 0.01}, {"atoms": "Si3–Si2", "group": "SiH₂(Si)", "length_ang": 2.442, "bond_order": 0.84, "charge": 0.09, "angle_from_the_leaving_atom": 86}, {"atoms": "Si3–O6", "group": "OH", "length_ang": 1.773, "bond_order": 0.53, "charge": -0.89, "hydrogen_bonds_accepted": 1, "angle_from_the_leaving_atom": 90}, {"atoms": "Si3–H14", "group": "H", "length_ang": 1.501, "bond_order": 0.9, "charge": -0.18, "angle_from_the_leaving_atom": 99}, {"atoms": "Si3–H15", "group": "H", "length_ang": 1.532, "bond_order": 0.77, "charge": -0.25, "angle_from_the_leaving_atom": 160}]}, {"point": "intermediate 2", "what": "an intermediate with the bond broken and a new group on the centre", "molecules": "Si₅H₁₁O⁻ + 3 H₂O", "free_energy_at_25_C_kJ_per_mol": {"ωB97M-V": 10.4, "PBE0-D3(BJ)": 19.1, "r²SCAN-D4": 14.5, "LC-ωPBE-D3(BJ)": 33.4, "CCSD(T)": 20.8, "ωB97M-V in C-PCM": 5.1}, "energy_without_thermal_terms_by_ωB97M-V_kJ_per_mol": -56.4, "centre": "Si3", "centre's_charge": 0.87, "centre's_neighbours": [{"atoms": "Si3–Si4", "group": "SiH₂(Si), which leaves", "length_ang": 5.419, "bond_order": 0, "charge": -0.35}, {"atoms": "Si3–Si2", "group": "SiH₂(Si)", "length_ang": 2.352, "bond_order": 0.96, "charge": 0.14, "angle_from_the_leaving_atom": 53}, {"atoms": "Si3–O9", "group": "OH", "length_ang": 1.656, "bond_order": 0.77, "charge": -0.94, "hydrogen_bonds_accepted": 0, "angle_from_the_leaving_atom": 61}, {"atoms": "Si3–H14", "group": "H", "length_ang": 1.487, "bond_order": 0.93, "charge": -0.16, "angle_from_the_leaving_atom": 132}, {"atoms": "Si3–H15", "group": "H", "length_ang": 1.493, "bond_order": 0.9, "charge": -0.18, "angle_from_the_leaving_atom": 121}]}, {"point": "saddle 3", "what": "Between the two ends of its descents, H20 moves from O6 to Si4.", "unstable_mode_per_cm": "1063i", "that_mode_mostly_changes": ["O6–H20", "Si4–H20"], "free_energy_at_25_C_kJ_per_mol": {"ωB97M-V": 23.6, "PBE0-D3(BJ)": 27.5, "r²SCAN-D4": 14.9, "LC-ωPBE-D3(BJ)": 41.1, "CCSD(T)": 29.3, "ωB97M-V in C-PCM": 17.3}, "energy_without_thermal_terms_by_ωB97M-V_kJ_per_mol": -31.1, "centre": "Si3", "centre's_charge": 0.85, "centre's_neighbours": [{"atoms": "Si3–Si4", "group": "SiH₂(Si), which leaves", "length_ang": 4.022, "bond_order": 0, "charge": -0.1}, {"atoms": "Si3–Si2", "group": "SiH₂(Si)", "length_ang": 2.358, "bond_order": 0.95, "charge": 0.14, "angle_from_the_leaving_atom": 87}, {"atoms": "Si3–O6", "group": "OH", "length_ang": 1.644, "bond_order": 0.8, "charge": -0.95, "hydrogen_bonds_accepted": 2, "angle_from_the_leaving_atom": 44}, {"atoms": "Si3–H14", "group": "H", "length_ang": 1.491, "bond_order": 0.92, "charge": -0.16, "angle_from_the_leaving_atom": 154}, {"atoms": "Si3–H15", "group": "H", "length_ang": 1.494, "bond_order": 0.9, "charge": -0.18, "angle_from_the_leaving_atom": 86}], "other_changing_bonds": [{"atoms": "Si4–H20", "length_ang": 1.845, "bond_order": 0.53}, {"atoms": "O6–H20", "length_ang": 1.238, "bond_order": 0.39}]}, {"point": "the products' complex", "molecules": "Si₅H₁₁O⁻ + 3 H₂O", "free_energy_at_25_C_kJ_per_mol": {"ωB97M-V": -83.9, "PBE0-D3(BJ)": -63.4, "r²SCAN-D4": -76.6, "LC-ωPBE-D3(BJ)": -71.5, "CCSD(T)": -80.1, "ωB97M-V in C-PCM": -82.5}, "energy_without_thermal_terms_by_ωB97M-V_kJ_per_mol": -130.2, "centre": "Si3", "centre's_charge": 0.88, "centre's_neighbours": [{"atoms": "Si3–Si4", "group": "SiH₃(Si), which leaves", "length_ang": 4.861, "bond_order": 0, "charge": 0.39}, {"atoms": "Si3–Si2", "group": "SiH₂(Si)", "length_ang": 2.361, "bond_order": 0.93, "charge": 0.13}, {"atoms": "Si3–O9", "group": "O", "length_ang": 1.614, "bond_order": 0.9, "charge": -1.03, "hydrogen_bonds_accepted": 3}, {"atoms": "Si3–H14", "group": "H", "length_ang": 1.5, "bond_order": 0.87, "charge": -0.21}, {"atoms": "Si3–H15", "group": "H", "length_ang": 1.499, "bond_order": 0.88, "charge": -0.19}], "imaginary_modes_counted_as_real_per_cm": ["7i"]}], "barrier": {"at_25_C_kJ_per_mol": {"ωB97M-V": 53.2, "PBE0-D3(BJ)": 54.9, "r²SCAN-D4": 54.2, "LC-ωPBE-D3(BJ)": 68.8, "CCSD(T)": 57.8, "ωB97M-V in C-PCM": 49.7}, "range_over_the_methods_kJ_per_mol": 19.1, "that_range_as_percent_of_ωB97M-V's_barrier": 36, "by_ωB97M-V_it_runs": "from the separate reactants to saddle 2", "its_parts_by_ωB97M-V_kJ_per_mol": {"energy_in_a_vacuum": -85.9, "the_continuum": 73.1, "zero_point_energy": 10.9, "thermal_enthalpy": -0.2, "minus_T_times_entropy": 55.3}, "the_same_rise_by_the_structures'_B3LYP-D4_kJ_per_mol": 79.3}, "rates": [{"celsius": 25, "barrier_by_ωB97M-V_kJ_per_mol": 53.2, "log10_of_the_rate_per_second_with_1_mol_per_L_of_etchant": {"ωB97M-V": 3.5, "PBE0-D3(BJ)": 3.2, "r²SCAN-D4": 3.3, "LC-ωPBE-D3(BJ)": 0.7, "CCSD(T)": 2.7, "ωB97M-V in C-PCM": 4.1}, "log10_of_the_dilute_rate_constant_from_the_separate_reactants_by_ωB97M-V_L_per_mol_s": 3.5}, {"celsius": 80, "barrier_by_ωB97M-V_kJ_per_mol": 63.4, "log10_of_the_rate_per_second_with_1_mol_per_L_of_etchant": {"ωB97M-V": 3.5, "PBE0-D3(BJ)": 3.2, "r²SCAN-D4": 3.3, "LC-ωPBE-D3(BJ)": 1.2, "CCSD(T)": 2.8, "ωB97M-V in C-PCM": 4.0}}], "net_reaction": {"about": "That bond's reaction with the neutral reagent, between separate molecules in the continuum with no explicit water, each at 1 mol/L but for water, which is pure. Against eight measured equilibria, ωB97M-V's net reactions are 28 kJ/mol (109%) too favourable for the four in which HF replaces a borate's OH, and 6 (47%) off on average for the rest.", "smiles": "O + [SiH2]1[SiH2][SiH2][SiH2][SiH2]1 >> O[SiH2][SiH2][SiH2][SiH2][SiH3]", "free_energy_at_25_C_kJ_per_mol": {"ωB97M-V": -53.0, "PBE0-D3(BJ)": -34.1, "r²SCAN-D4": -46.5, "LC-ωPBE-D3(BJ)": -42.1, "CCSD(T)": -44.7, "ωB97M-V in C-PCM": -54.6}, "energy_without_thermal_terms_by_ωB97M-V_kJ_per_mol": -76.7}, "other_saddles_or_held_points": {"about": "These are the structures' own B3LYP-D4 energies, with no thermal terms, above the reactants' complex. None is on the paths above.", "list": [{"between": ["the reactants' complex", "intermediate 2"], "is_a_saddle": true, "energy_kJ_per_mol": 54.0, "changing_bonds_ang": ["Si–Si 2.40", "Si–O 2.61"]}]}, "starts_in_the_search": 9085, "series": ["SiH₂ in a ring of SiH₂, in which what changes is the ring's size", "SiH₂–SiH₂ in the ring SiH₂(SiH₂)₄ with each etchant"], "structures_ang": {"the separate cluster": ["Si -0.407 1.244 -1.464", "Si 0.150 1.816 0.748", "Si 1.301 -0.106 1.468", "Si 0.106 -1.907 0.516", "Si -1.144 -0.985 -1.268", "H 0.828 1.282 -2.296", "H -1.418 2.142 -2.084", "H 0.944 3.068 0.868", "H -1.100 1.974 1.542", "H 1.418 -0.213 2.947", "H 2.675 -0.083 0.892", "H -0.813 -2.508 1.521", "H 1.030 -2.972 0.040", "H -2.588 -0.993 -0.901", "H -0.983 -1.759 -2.528"], "the reactants' complex": ["Si 2.072 1.901 0.381", "Si 0.917 1.248 2.320", "Si 0.490 -1.054 2.147", "Si 1.008 -1.718 -0.044", "Si 2.243 0.025 -1.016", "O -2.882 -0.332 0.536", "O -3.202 -1.400 -2.018", "O -0.706 0.752 -0.264", "O -1.185 0.374 -2.754", "H 1.373 3.023 -0.305", "H 3.431 2.415 0.737", "H 1.743 1.527 3.535", "H -0.341 2.024 2.489", "H -0.923 -1.372 2.499", "H 1.338 -1.805 3.121", "H 1.831 -2.966 -0.006", "H -0.210 -2.049 -0.826", "H 1.772 0.332 -2.395", "H 3.675 -0.383 -1.152", "H -2.656 -0.938 1.257", "H -2.489 -0.842 -2.408", "H -0.810 1.701 -0.108", "H -3.180 -1.130 -1.070", "H -1.986 0.111 0.259", "H -0.379 0.015 -3.154", "H -0.944 0.544 -1.761"], "saddle 1": ["Si -0.741 -1.956 -1.893", "Si -1.951 -2.026 0.130", "Si -1.811 0.152 0.994", "Si -0.967 1.629 -0.626", "Si -0.755 0.300 -2.568", "O 0.285 -0.362 1.172", "O 3.635 1.544 1.153", "O 1.314 1.504 2.723", "O 2.265 -0.180 -0.551", "H -1.342 -2.824 -2.948", "H 0.653 -2.437 -1.685", "H -3.345 -2.484 -0.154", "H -1.347 -3.053 1.029", "H -1.723 0.413 2.458", "H -3.300 0.546 0.844", "H -1.901 2.754 -0.930", "H 0.345 2.246 -0.290", "H 0.420 0.654 -3.413", "H -1.969 0.502 -3.415", "H 0.391 -1.175 1.689", "H 3.290 0.909 0.486", "H 2.875 1.629 1.773", "H 0.769 2.295 2.600", "H 0.888 0.798 2.137", "H 1.486 -0.302 0.081", "H 2.535 -1.076 -0.797"], "intermediate 1": ["Si -0.710 -0.076 -2.887", "Si -0.757 1.304 -0.976", "Si 1.415 0.997 -0.137", "Si 2.312 -1.062 -0.834", "Si 0.615 -1.907 -2.238", "O -0.813 -1.722 1.613", "O -2.756 -0.121 2.867", "O 0.837 0.406 1.548", "O -0.876 1.983 2.896", "H -2.064 -0.525 -3.327", "H -0.096 0.629 -4.047", "H -0.965 2.719 -1.408", "H -1.950 0.946 -0.149", "H 1.828 1.495 -1.606", "H 2.249 2.071 0.495", "H 2.615 -2.100 0.201", "H 3.564 -0.892 -1.631", "H 1.087 -2.739 -3.383", "H -0.264 -2.784 -1.405", "H -1.000 -1.982 0.698", "H -2.172 -0.763 2.406", "H -2.198 0.687 2.911", "H -0.174 -0.957 1.544", "H 1.578 0.218 2.146", "H -1.091 2.733 2.323", "H -0.213 1.443 2.380"], "saddle 2": ["Si -1.289 -2.011 -0.308", "Si -1.985 -0.644 1.474", "Si -0.767 1.460 1.242", "Si -1.770 1.574 -1.039", "Si -1.367 -0.484 -2.111", "O 0.703 2.230 0.619", "O 2.769 -0.740 -1.928", "O 2.785 0.558 0.521", "O 2.119 -1.706 1.985", "H 0.120 -2.472 -0.119", "H -2.102 -3.237 -0.557", "H -1.790 -1.340 2.787", "H -3.469 -0.549 1.278", "H -1.668 2.441 1.931", "H 0.135 1.020 2.400", "H -3.262 1.631 -0.894", "H -1.443 2.676 -2.010", "H -0.057 -0.469 -2.831", "H -2.388 -0.895 -3.119", "H 0.593 2.673 -0.239", "H 1.857 -0.660 -2.246", "H 2.775 -0.255 -1.069", "H 3.595 1.026 0.771", "H 2.049 1.232 0.572", "H 1.497 -2.169 1.404", "H 2.358 -0.892 1.484"], "intermediate 2": ["Si -2.269 0.471 1.587", "Si -1.965 -0.090 -0.673", "Si -1.315 -2.339 -0.895", "Si 1.401 1.600 1.649", "Si -0.249 0.339 2.782", "O 1.779 2.148 -1.710", "O 2.107 -1.154 -0.297", "O 1.739 -0.306 -2.913", "O -0.015 -2.729 0.055", "H -3.339 -0.424 2.123", "H -2.812 1.861 1.659", "H -0.948 0.803 -1.293", "H -3.233 0.092 -1.442", "H -2.426 -3.223 -0.454", "H -1.037 -2.652 -2.329", "H 0.699 2.943 1.799", "H 2.395 1.759 2.791", "H 0.083 -1.119 2.845", "H -0.595 0.695 4.200", "H 1.721 1.900 -0.749", "H 1.944 -0.296 0.168", "H 2.022 -0.922 -1.254", "H 1.683 0.623 -2.576", "H 0.833 -0.533 -3.175", "H 0.999 2.704 -1.862", "H 0.795 -2.150 -0.034"], "saddle 3": ["Si 2.656 -1.611 -1.175", "Si 0.583 -2.626 -0.724", "Si -1.259 -1.309 -1.382", "Si 1.171 1.878 -1.047", "Si 2.834 0.485 -0.127", "O -1.307 0.124 -0.576", "O -0.690 0.032 2.075", "O -2.473 1.956 2.866", "O -3.461 1.644 0.206", "H 2.765 -1.437 -2.654", "H 3.751 -2.548 -0.780", "H 0.501 -2.907 0.739", "H 0.515 -3.946 -1.421", "H -2.518 -2.066 -1.127", "H -1.175 -1.097 -2.858", "H 1.706 2.151 -2.433", "H 1.374 3.207 -0.358", "H 2.557 0.244 1.325", "H 4.265 0.918 -0.194", "H -0.382 0.907 -0.826", "H 0.255 0.242 2.130", "H -1.788 1.266 2.676", "H -3.041 1.563 3.545", "H -2.723 1.079 -0.127", "H -3.219 1.808 1.142", "H -0.898 0.040 1.105"], "the products' complex": ["Si 0.722 2.217 -0.180", "Si -0.395 1.300 1.669", "Si -0.970 -0.938 1.187", "Si 3.744 0.248 1.140", "Si 2.494 0.794 -0.769", "O -3.118 1.065 -1.110", "O -0.660 -1.714 -2.437", "O -3.733 -2.898 -0.416", "O -1.852 -1.055 -0.159", "H -0.211 2.359 -1.334", "H 1.277 3.568 0.116", "H -1.581 2.142 2.003", "H 0.538 1.376 2.832", "H 0.333 -1.674 1.088", "H -1.660 -1.518 2.386", "H 4.909 -0.614 0.805", "H 4.249 1.486 1.792", "H 1.950 -0.461 -1.361", "H 3.383 1.425 -1.785", "H -2.624 0.270 -0.749", "H -1.082 -1.455 -1.565", "H 0.257 -1.412 -2.361", "H -2.427 1.645 -1.461", "H -3.422 -3.471 -1.132", "H -3.011 -2.209 -0.313", "H 2.889 -0.476 2.116"]}, "run_times": ["search by a learned potential (OrbMol-v2) plus a model of solvation (26 atoms): 966 s on 32 vCPUs (AMD EPYC).", "convergence of saddles, with the descents to their ends, by B3LYP-D4 in C-PCM water, in PySCF, 4 runs (26 atoms): 424 to 1,845 s each on 8 vCPUs (AMD EPYC, Intel Xeon).", "relaxation of the lowest candidates by B3LYP-D4 in C-PCM water, in PySCF, 5 runs (18 to 26 atoms): 215 to 560 s each on 8 vCPUs (AMD EPYC, Intel Xeon).", "vibrations by B3LYP-D4 in C-PCM water, in PySCF, 9 runs (15 to 26 atoms): 135 to 893 s each on 16 vCPUs (AMD EPYC, Intel Xeon).", "def2-TZVPD single points in PySCF, in four functionals in SMD water, and in ωB97M-V also in C-PCM and a vacuum, 13 runs (3 to 26 atoms): 18 to 846 s each on 4 vCPUs (AMD EPYC, Intel Xeon).", "search by a learned potential (OrbMol-v2) plus a model of solvation, 3 runs (11 to 18 atoms): 31 to 298 s each on 16 vCPUs (AMD EPYC).", "relaxation of the lowest candidates by B3LYP-D4 in C-PCM water, in PySCF, 3 runs (3 to 15 atoms): 17 to 108 s each on 4 vCPUs (AMD EPYC).", "vibrations by B3LYP-D4 in C-PCM water, in PySCF, 2 runs (3 to 11 atoms): 7 to 101 s each on 4 vCPUs (AMD EPYC).", "search by a learned potential (OrbMol-v2) plus a model of solvation (3 atoms): 10 s on 4 vCPUs (AMD EPYC)."]}